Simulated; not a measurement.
{"formula": "In15Sn4Bi", "space_group": "P4/mmm", "property": "Mössbauer parameters", "of": {"nucleus": "119Sn"}, "method": {"name": "r²SCAN", "program": "dft", "known_error": "In our tests its isomer shifts missed 27 measured ones by 0.12 mm/s on average, and its splittings were typically a quarter off, and too large for tin(II)."}, "notes": ["The parameters are for atoms at rest. Velocities are for the γ ray of 23.87 keV. The splitting has the sign of eQVzz, for the excited level's tabulated quadrupole moment Q of −132 mb (Stone, IAEA, INDC(NDS)-0833, 2021). A site's number counts its element's sites in the structure's order.", "The isomer shift is against CaSnO₃ or SnO₂, from the density at the nucleus by a straight line that is fitted to the measured shifts of 27 sites. How well it ranks similar crystals hasn't been tested.", "Spin–orbit coupling is left out, which can move the gradients at and beside In, Sn and Bi. In our tests it moved some heavy elements' by next to nothing, and Bi's in Bi₂Se₃ by over half.", "The remaining notes are on the crystal's structure and ground state.", "r²SCAN puts grey tin, the reference for Sn, about 0.1 eV per atom too far below white tin, the metal (against the real difference in Mehl et al., arXiv:2010.07168). So a metal's formation energy can be about 0.1 eV too high for each Sn atom, as our fit to measured intermetallics also finds, with a wide scatter. That changes its energy above the hull only where elemental Sn is a competing phase."], "structure": {"cell": {"a": 4.977, "c": 21.74}, "sites": [["In", "1a", 0, 0, 0], ["In", "2e", 0, 0.5, 0.5], ["In", "2g", 0, 0, 0.2022], ["In", "2g", 0, 0, 0.4006], ["In", "4i", 0, 0.5, 0.1039], ["In", "4i", 0, 0.5, 0.3021], ["Sn", "2h", 0.5, 0.5, 0.2043], ["Sn", "2h", 0.5, 0.5, 0.4012], ["Bi", "1c", 0.5, 0.5, 0]], "relaxed_in": "r²SCAN", "starting_structure": "a calculated one from the Alexandria database"}, "values": {"sites": {"Sn1": {"isomer_shift_mm_per_s": 2.82, "quadrupole_splitting_mm_per_s": 0.29, "Vzz_1e21_V_per_m2": -3.45, "asymmetry": 0, "Vzz_axis": "along c"}, "Sn2": {"isomer_shift_mm_per_s": 2.84, "quadrupole_splitting_mm_per_s": 0.26, "Vzz_1e21_V_per_m2": -3.09, "asymmetry": 0, "Vzz_axis": "along c"}}, "mean_isomer_shift_mm_per_s": 2.83}, "ground_state": {"method": "r²SCAN", "program": "dft", "energy_above_hull_meV_per_atom": 65, "magnetic_order": "none"}, "notes_on_the_results": {"notes": ["At Sn1, a coarser mesh of k-points changes the quadrupole splitting by 0.03 mm/s.", "At Sn2, a coarser mesh of k-points changes the quadrupole splitting by 0.03 mm/s.", "By Löwdin's projections, Sn1's valence shell holds 1.57 s and 2.29 p electrons, of which the p orbital along the axis of Vzz holds 0.79 electrons, and the two across it 0.75 each on average; Sn2's valence shell holds 1.58 s and 2.28 p electrons, of which the p orbital along the axis of Vzz holds 0.78 electrons, and the two across it 0.75 each on average. These counts move charge from anions to cations, so they compare only between sites with like neighbours, and to about 0.03 electron. In our tests an imbalance of under 0.2 electron followed the gradient poorly. In a few test crystals an s electron was worth about +3.6 mm/s of shift, and a p electron −0.4."]}, "run_times": {"this_property": ["r²SCAN single point with electric field gradients, 2 runs (20 atoms): 8 s (196 k-points) and 33 s (324 k-points) on 16 vCPUs.", "r²SCAN single point (20 atoms, 392 k-points): 36 s on 16 vCPUs (AMD EPYC).", "Together these used 21 vCPU-minutes."]}}